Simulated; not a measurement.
{"material": "amorphous Si₀.₉Zn₀.₁O₁.₉ on GaN", "family": "amorphous insulators on GaN and silicon carbide", "design": {"channel": "GaN", "host": "Si", "guest": "Zn", "share": 0.1, "nitrogen": 0}, "what": "band alignment of amorphous Si₀.₉Zn₀.₁O₁.₉ on GaN(0001)", "method": "The line-up is the mean of 10 stacks in r²SCAN, and the insulator's edges are the median of 6 vibrating cells in dielectric-dependent PBE0. All were quenched with the learned potential PET-MAD. The channel's edges are HSE06's, with spin–orbit coupling. The code is our DFT code, but for the channel's lattice and spin–orbit shift and the permittivity, which are VASP's. The interfaces are abrupt, with no interlayer. A stack has a gap if r²SCAN gives it over 0.3 eV at its one k-point. The others are averaged in, and the barriers are unsound if they are the majority. The optical permittivity is from r²SCAN in VASP.", "check_against_measurements": {"summary": "Barriers for holes were compared with 18 photoemission values from three groups, mostly of simple oxides on GaN. A change of insulator within one group's values was 0.63 eV off, against 1.03 eV for predicting no change, but among the metal oxides alone it was hardly better than predicting no change. Barriers for electrons failed the same check (1.6 eV off, no better than no change), and oxynitrides, the interface's own dipole and the other properties are unchecked.", "properties": {"barrier for holes": {"bar": "missed, with an error in a change of 0.63 eV, where 0.5 was allowed and predicting no change gives 1.03", "least_change_taken_as_resolved": "0.65 eV"}}, "failed": {"barrier for electrons": "an error in a change of 1.63 eV, against a bar of 0.50 and 1.60 for predicting no change"}}, "known_limit": "Against 12 measured cases on GaN and SiC, ten of this method's conduction edges were within about 0.8 eV, as often high as low. MgO's was about 3 eV too low, and that of an oxide of Al and Ti 1.5 eV too high. So a change in the barrier for electrons between insulators was no better than predicting none.", "caveats": ["By our own rule, a cell is partly crystallised if its cations' strongest Bragg peak is over half a perfect crystal's. Glassy ones have 0.15 to 0.4 of it, and some lie between.", "The hybrid's gaps of these glasses can miss those of real films by about 2 eV either way. Silica's is 9.9 eV against a measured 8.9 (Afanas'ev and Stesmans, 2000), and MgO's barriers on GaN are 2.3 eV for holes and 0.1 for electrons, against a measured 1.2 and 2.8 (Supardan and colleagues, 2019)."], "against_photoemission": "This very pair wasn't compared. In the check's SiO₂ on GaN, the barrier for holes is within 0.1 eV of the median of 2 series of measurements (whose values span 1.2 eV). This design may miss by another amount.", "percent_of_stacks_with_a_gap": 100.0, "channel_gap_ev": 3.154, "values": {"electron_barrier_ev": 3.19, "hole_barrier_ev": 2.558, "insulator_gap_ev": 8.902, "density_g_cm3": 2.321, "optical_permittivity": 2.149}, "standard_errors_of_sampling": {"electron_barrier_ev": 0.158, "hole_barrier_ev": 0.248, "insulator_gap_ev": 0.227, "density_g_cm3": 0.04, "optical_permittivity": 0.023}, "partly_crystallised_but_counted_with_the_rest": {"stacks": "0 of 10", "cells_of_the_glass": "0 of 6"}, "definitions": "The barrier for holes is the channel's valence edge less the insulator's, and that for electrons is the insulator's conduction edge less the channel's. By our own rule, the glass's valence edge passes over one filled level for every 20 anions, which in oxides usually puts it 0.2 to 0.7 eV under the highest, and with nitrogen can put it further. Its conduction edge passes over up to as many empty levels that are spread over fewer than ten atoms.", "run_times": ["r²SCAN and HSE06 on the channel's crystal in our DFT code (4 atoms): 11 s on 16 vCPUs (Intel Xeon).", "melt, quench and vibrations of the glass with PET-MAD, 6 runs (116 atoms): 1,247 to 2,965 s each on 4 vCPUs (AMD EPYC, Intel Xeon).", "r²SCAN relaxation of the glass in our DFT code, 6 runs (116 atoms): 167 to 259 s each on 16 vCPUs (AMD EPYC, Intel Xeon).", "levels of the glass in our DFT code, once with HSE06 and twice with dielectric-dependent PBE0, 6 runs (116 atoms): 216 to 389 s each on 16 vCPUs (AMD EPYC, Intel Xeon).", "melt and quench of the insulator on the channel with PET-MAD, 10 runs (299 atoms): 785 to 2,115 s each on 16 vCPUs (AMD EPYC, Intel Xeon).", "r²SCAN relaxation of the stack in our DFT code, 10 runs (389 atoms): 312 to 669 s each on 16 vCPUs (AMD EPYC, Intel Xeon)."]}